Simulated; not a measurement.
{"formula": "La2PtZn5", "space_group": "Cmcm", "property": "plasma frequency and Fermi velocity", "method": {"name": "r²SCAN", "program": "The DFT code and BoltzTraP2 26.3.1", "known_error": "In our tests on 28 metals, its plasma frequencies missed the measured ones by 13% in the median and were mostly too high, most of all in the magnets Fe and FeSn, at 1.7 and 2.6 times the measured."}, "notes": ["BoltzTraP2 interpolated the bands from 308 irreducible k-points. The sums over the Fermi surface are at 300 K, without spin–orbit coupling. The plasma frequency is Drude's, unscreened. All electrons are taken to have one mean free path λ, which isn't calculated. Correlations that make electrons heavier are left out."], "values": {"plasma_frequency_eV": 2.93, "rms_fermi_velocity_1e5_m_per_s": 3.41, "resistivity_times_mean_free_path_1e-16_ohm_m2": 21.7, "lowest_plasma_frequency_eV": 2.19, "highest_plasma_frequency_eV": 3.75, "resistivity_times_mean_free_path_along_best_axis_1e-16_ohm_m2": 14.3, "resistivity_times_mean_free_path_along_worst_axis_1e-16_ohm_m2": 35.6}, "structure": {"cell": {"a": 4.335, "b": 16.518, "c": 9.036}, "sites": [["La", "4a", 0, 0, 0], ["La", "4c", 0, 0.1925, 0.25], ["Pt", "4c", 0, 0.5548, 0.25], ["Zn", "4c", 0, 0.399, 0.25], ["Zn", "8f", 0, 0.1871, 0.612], ["Zn", "8f", 0, 0.346, 0.5153]], "relaxed_in": "r²SCAN", "starting_structure": "a calculated one from the Alexandria database"}, "ground_state": {"method": "r²SCAN", "program": "dft", "energy_above_hull_meV_per_atom": 31, "magnetic_order": "none"}, "notes_on_the_results": {"notes": ["The plasma frequency is 3.75 eV along a, 2.64 along c and 2.19 along b, with a root mean square of 2.93. On their own k-mesh, these sums have 0.57 states per eV and atom at the Fermi level.", "The resistivity times λ is 14.3 × 10⁻¹⁶ Ω m² along a, 24.7 along c and 35.6 along b, with a harmonic mean of 21.7."]}, "run_times": {"this_property": ["r²SCAN single point with band energies, 5 runs (16 atoms, 160 k-points): from 17 s (bands at 64 k-points) to 47 s (bands at 320 k-points) on 16 vCPUs (AMD EPYC), summing to 2.8 min.", "BoltzTraP2, band interpolation and Boltzmann transport, 3 runs (16 atoms): from 3 s (10 bands, 64 irreducible k-points) to 3 s (10 bands, 308 irreducible k-points) on 4 vCPUs (AMD EPYC), summing to 9 s.", "Together these used 45 vCPU-minutes."]}}